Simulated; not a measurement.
{"material": "amorphous Be₀.₇Nb₀.₃O₁.₄₅ on Si", "family": "amorphous insulators on silicon, germanium and other cubic channels", "design": {"channel": "Si", "host": "Be", "guest": "Nb", "share": 0.3, "nitrogen": 0}, "what": "one cell of amorphous Be₀.₇Nb₀.₃O₁.₄₅", "formula": "Be37Nb16O77", "method": "Quenched from the melt with the learned potential PET-MAD, which also gave the vibrations, and relaxed with its cell in r²SCAN (our DFT code). The gap with vibrations is from one snapshot, so its difference from the gap at rest is noisy. A gap is at Γ. It passes over one filled level for every 20 anions, and up to as many empty ones that are spread over fewer than ten atoms. The optical permittivity is from r²SCAN in VASP.", "check_against_measurements": {"summary": "This method failed its check, against internal photoemission from one group on 12 channels and photoemission from seven groups on silicon. Between channels, a change in the insulator's conduction edge over the channel's valence edge was 0.68 eV off (root mean square), where 0.5 was allowed and predicting no change gives 0.70. A change of insulator was 0.69 eV off for electrons, against 0.64, and 0.87 for holes, against 0.92. Without silica, both were about twice as far off as predicting no change. Against internal photoemission, the conduction edges of insulators other than silica lay 0.5 eV too low on silicon, on average, and 0.5 eV too high on germanium. Barriers for holes were 0.7 eV too high on average, and Al₂O₃'s and HfO₂'s on silicon 0.9 to 2.3 eV too high. Nine of the alloy channels weren't compared, SiGe among them. The channel's gap, which the barrier for electrons subtracts, is unchecked, as are the density, the permittivity and the bonds.", "properties": {}}, "caveats": ["By our own rule, a cell is partly crystallised if its cations' strongest Bragg peak is over half a perfect crystal's. Glassy ones have 0.15 to 0.4 of it, and some lie between.", "The hybrid's gaps of these glasses can miss those of real films by about 2 eV either way. Silica's is 9.9 eV against a measured 8.9 (Afanas'ev and Stesmans, 2000)."], "quench_ps": 14.4, "partly_crystallised": false, "density_g_cm3": 3.115, "optical_permittivity_zz": 3.15, "gap_ev": {"r2scan": 3.979, "hse06": 5.117, "dielectric_dependent_pbe0": 6.547, "dielectric_dependent_pbe0_with_vibrations": 6.137}, "cations": {"Be": {"anions_around": 3.378, "median_bond_angstrom": 1.579}, "Nb": {"anions_around": 5.5, "median_bond_angstrom": 1.938}}, "largest_force_left_ev_angstrom": 0.066, "structure_from_learned_potential": {"lattice_angstrom": [[11.795, 0.0, 0.0], [0.0, 11.795, 0.0], [0.0, 0.0, 11.795]], "sites_fractional": [["Be", 0.9931, 0.1473, 0.8214], ["Nb", 0.8114, 0.6058, 0.3994], ["Be", 0.9822, 0.412, 0.4793], ["O", 0.0832, 0.7879, 0.2287], ["O", 0.39, 0.2886, 0.5392], ["Nb", 0.8052, 0.6753, 0.9688], ["Be", 0.4111, 0.3719, 0.4359], ["O", 0.6036, 0.5092, 0.7152], ["Be", 0.1949, 0.726, 0.2004], ["O", 0.8036, 0.2092, 0.5744], ["O", 0.067, 0.2462, 0.7767], ["Be", 0.3622, 0.2099, 0.0675], ["O", 0.5306, 0.7877, 0.7509], ["O", 0.4722, 0.7362, 0.5537], ["Be", 0.3432, 0.4114, 0.0349], ["O", 0.855, 0.4752, 0.4611], ["Be", 0.9908, 0.8169, 0.1335], ["O", 0.5256, 0.8194, 0.188], ["O", 0.4719, 0.4845, 0.4828], ["O", 0.9849, 0.115, 0.5114], ["O", 0.3455, 0.2919, 0.9697], ["O", 0.5705, 0.1545, 0.4872], ["Nb", 0.3964, 0.1278, 0.2716], ["Be", 0.3572, 0.32, 0.6565], ["Nb", 0.8211, 0.2113, 0.4223], ["O", 0.2586, 0.5081, 0.0089], ["O", 0.2707, 0.6217, 0.4453], ["Be", 0.3547, 0.8354, 0.5678], ["O", 0.0607, 0.7332, 0.693], ["Nb", 0.6127, 0.0918, 0.1037], ["O", 0.1048, 0.7649, 0.4525], ["O", 0.7501, 0.0462, 0.4136], ["Be", 0.3512, 0.2449, 0.8487], ["O", 0.5552, 0.1058, 0.2739], ["O", 0.7205, 0.8279, 0.9959], ["O", 0.3009, 0.743, 0.663], ["Be", 0.6401, 0.0445, 0.493], ["O", 0.2228, 0.9971, 0.061], ["O", 0.7108, 0.9784, 0.1723], ["O", 0.68, 0.6519, 0.1131], ["O", 0.9147, 0.0846, 0.7374], ["O", 0.9419, 0.9485, 0.1616], ["Be", 0.2825, 0.9227, 0.1505], ["Be", 0.0099, 0.5503, 0.952], ["O", 0.6997, 0.2775, 0.3351], ["O", 0.2866, 0.1373, 0.8021], ["Nb", 0.5025, 0.4573, 0.8199], ["Be", 0.6895, 0.6074, 0.7198], ["Be", 0.196, 0.6686, 0.7099], ["Nb", 0.2448, 0.0012, 0.7152], ["Be", 0.2327, 0.7479, 0.4507], ["Be", 0.1907, 0.3905, 0.3794], ["Nb", 0.0696, 0.0233, 0.0687], ["O", 0.7606, 0.8121, 0.2966], ["O", 0.8656, 0.8882, 0.6234], ["Nb", 0.0687, 0.7962, 0.8685], ["O", 0.9512, 0.884, 0.8267], ["O", 0.4473, 0.1111, 0.0913], ["O", 0.4368, 0.3152, 0.7672], ["O", 0.0199, 0.1002, 0.9452], ["Be", 0.1006, 0.0505, 0.5417], ["O", 0.9557, 0.2971, 0.3977], ["O", 0.1814, 0.1223, 0.6234], ["Be", 0.1837, 0.2117, 0.7234], ["Be", 0.3837, 0.3591, 0.2435], ["O", 0.3013, 0.7945, 0.1633], ["O", 0.4217, 0.6476, 0.2947], ["O", 0.4309, 0.4201, 0.1347], ["Be", 0.4293, 0.73, 0.6877], ["Be", 0.7471, 0.5349, 0.149], ["O", 0.0357, 0.4691, 0.8548], ["Be", 0.6881, 0.3209, 0.2079], ["Be", 0.9315, 0.5993, 0.1372], ["O", 0.8993, 0.1217, 0.297], ["O", 0.3116, 0.4306, 0.3386], ["O", 0.7283, 0.6426, 0.8387], ["O", 0.8951, 0.7301, 0.1104], ["O", 0.2133, 0.5979, 0.2171], ["Nb", 0.4932, 0.6275, 0.4384], ["O", 0.6361, 0.0328, 0.9619], ["Nb", 0.6764, 0.8033, 0.1594], ["O", 0.9563, 0.6674, 0.9049], ["Be", 0.2947, 0.5693, 0.3177], ["Be", 0.2813, 0.9799, 0.3988], ["O", 0.6203, 0.9371, 0.5622], ["Nb", 0.0653, 0.1566, 0.351], ["Nb", 0.6589, 0.8364, 0.6732], ["O", 0.3686, 0.9502, 0.6421], ["O", 0.3179, 0.244, 0.1883], ["Be", 0.0505, 0.8162, 0.3478], ["O", 0.0654, 0.8496, 0.0214], ["O", 0.8496, 0.5674, 0.2459], ["Be", 0.8699, 0.9563, 0.7467], ["Be", 0.5526, 0.4417, 0.0944], ["O", 0.3668, 0.0921, 0.4277], ["Be", 0.6969, 0.9294, 0.9134], ["O", 0.9794, 0.3961, 0.6153], ["Be", 0.441, 0.1736, 0.5033], ["O", 0.1526, 0.0343, 0.412], ["O", 0.711, 0.6947, 0.6257], ["O", 0.1872, 0.9046, 0.8273], ["O", 0.8332, 0.5339, 0.0379], ["Be", 0.9075, 0.1378, 0.619], ["O", 0.6592, 0.4397, 0.1717], ["O", 0.5625, 0.448, 0.9611], ["Be", 0.2727, 0.5819, 0.9009], ["O", 0.1728, 0.2637, 0.3666], ["O", 0.3845, 0.5587, 0.8276], ["O", 0.0456, 0.5553, 0.0784], ["O", 0.1682, 0.5463, 0.6479], ["O", 0.1065, 0.4631, 0.4454], ["Nb", 0.0869, 0.4125, 0.7213], ["O", 0.3136, 0.991, 0.2586], ["O", 0.1055, 0.9349, 0.6108], ["O", 0.1877, 0.6671, 0.8507], ["Be", 0.1721, 0.5457, 0.1046], ["O", 0.6819, 0.228, 0.1141], ["O", 0.0874, 0.1271, 0.1929], ["Be", 0.1785, 0.5493, 0.5143], ["O", 0.901, 0.7041, 0.4788], ["Nb", 0.8411, 0.9629, 0.2991], ["O", 0.7363, 0.9229, 0.7895], ["O", 0.3046, 0.8568, 0.4483], ["Be", 0.5806, 0.216, 0.3675], ["O", 0.6483, 0.6244, 0.4004], ["O", 0.9539, 0.9002, 0.3865], ["Nb", 0.9966, 0.8143, 0.576], ["Be", 0.414, 0.7527, 0.2125], ["O", 0.4674, 0.2893, 0.3367], ["O", 0.2368, 0.3337, 0.7009]]}, "structure_after_r2scan": {"lattice_angstrom": [[11.71, 0.014, 0.072], [0.014, 11.762, 0.01], [0.072, 0.01, 11.814]], "sites_fractional": [["Be", 0.9902, 0.1466, 0.8232], ["Nb", 0.8095, 0.6079, 0.4014], ["Be", 0.981, 0.4129, 0.4812], ["O", 0.0816, 0.7863, 0.2283], ["O", 0.3867, 0.2866, 0.5377], ["Nb", 0.8027, 0.6753, 0.9689], ["Be", 0.4114, 0.3703, 0.4355], ["O", 0.6066, 0.5091, 0.7135], ["Be", 0.1947, 0.7252, 0.1994], ["O", 0.8014, 0.2105, 0.5777], ["O", 0.0648, 0.2458, 0.7779], ["Be", 0.3638, 0.2107, 0.0663], ["O", 0.5277, 0.7851, 0.7525], ["O", 0.4726, 0.7329, 0.5559], ["Be", 0.3445, 0.4125, 0.0346], ["O", 0.8535, 0.4773, 0.4634], ["Be", 0.9899, 0.8172, 0.1333], ["O", 0.5267, 0.8218, 0.1905], ["O", 0.4735, 0.4811, 0.4841], ["O", 0.9834, 0.1148, 0.5133], ["O", 0.3461, 0.293, 0.9686], ["O", 0.5694, 0.1541, 0.4871], ["Nb", 0.3978, 0.1268, 0.2692], ["Be", 0.3574, 0.3195, 0.6557], ["Nb", 0.8198, 0.2112, 0.4258], ["O", 0.2595, 0.5094, 0.0087], ["O", 0.2747, 0.6208, 0.4461], ["Be", 0.3557, 0.8364, 0.5682], ["O", 0.0595, 0.7337, 0.6936], ["Nb", 0.6172, 0.0935, 0.1032], ["O", 0.1066, 0.7642, 0.452], ["O", 0.7506, 0.0466, 0.4159], ["Be", 0.3509, 0.2459, 0.8473], ["O", 0.5581, 0.1052, 0.2732], ["O", 0.7193, 0.8275, 0.9963], ["O", 0.2987, 0.7451, 0.6629], ["Be", 0.6383, 0.0435, 0.4933], ["O", 0.2249, 0.9961, 0.0596], ["O", 0.7143, 0.978, 0.1727], ["O", 0.6759, 0.6513, 0.1128], ["O", 0.9124, 0.0841, 0.739], ["O", 0.9435, 0.9502, 0.1633], ["Be", 0.2848, 0.922, 0.1489], ["Be", 0.011, 0.5509, 0.9536], ["O", 0.6998, 0.2774, 0.3357], ["O", 0.2854, 0.1389, 0.8011], ["Nb", 0.5048, 0.4551, 0.8177], ["Be", 0.6915, 0.608, 0.7193], ["Be", 0.1949, 0.6684, 0.71], ["Nb", 0.2443, 0.0025, 0.7138], ["Be", 0.2353, 0.7476, 0.4513], ["Be", 0.1905, 0.3913, 0.3791], ["Nb", 0.0707, 0.0245, 0.0684], ["O", 0.7617, 0.8113, 0.2985], ["O", 0.8652, 0.8896, 0.6217], ["Nb", 0.0674, 0.7968, 0.8684], ["O", 0.9478, 0.8826, 0.8263], ["O", 0.4511, 0.1126, 0.0895], ["O", 0.4379, 0.314, 0.7643], ["O", 0.0175, 0.0997, 0.946], ["Be", 0.1006, 0.0521, 0.5415], ["O", 0.955, 0.2977, 0.3997], ["O", 0.1801, 0.1245, 0.6232], ["Be", 0.1832, 0.2123, 0.7241], ["Be", 0.3834, 0.3579, 0.2428], ["O", 0.302, 0.7932, 0.1611], ["O", 0.4226, 0.6467, 0.2927], ["O", 0.431, 0.4195, 0.1344], ["Be", 0.4271, 0.7283, 0.6887], ["Be", 0.746, 0.5354, 0.1512], ["O", 0.0346, 0.4694, 0.8564], ["Be", 0.6903, 0.3205, 0.2092], ["Be", 0.9292, 0.6016, 0.1379], ["O", 0.8999, 0.1236, 0.2987], ["O", 0.3125, 0.4305, 0.3384], ["O", 0.7295, 0.6428, 0.8378], ["O", 0.891, 0.733, 0.111], ["O", 0.2136, 0.597, 0.2177], ["Nb", 0.4882, 0.6252, 0.439], ["O", 0.644, 0.0353, 0.9624], ["Nb", 0.6785, 0.8027, 0.1618], ["O", 0.9565, 0.6674, 0.9071], ["Be", 0.2966, 0.5686, 0.3161], ["Be", 0.2826, 0.9793, 0.3977], ["O", 0.6171, 0.9348, 0.5605], ["Nb", 0.0652, 0.1567, 0.3505], ["Nb", 0.6557, 0.8351, 0.6721], ["O", 0.3694, 0.9535, 0.6383], ["O", 0.3183, 0.2436, 0.1874], ["Be", 0.0485, 0.8127, 0.3482], ["O", 0.0642, 0.8505, 0.0211], ["O", 0.8475, 0.5689, 0.2477], ["Be", 0.8676, 0.9551, 0.7458], ["Be", 0.5535, 0.4417, 0.0932], ["O", 0.367, 0.0911, 0.4253], ["Be", 0.6975, 0.9282, 0.9128], ["O", 0.9786, 0.3957, 0.6163], ["Be", 0.4389, 0.1713, 0.5029], ["O", 0.1532, 0.0342, 0.4121], ["O", 0.7136, 0.6949, 0.6246], ["O", 0.1859, 0.9057, 0.8262], ["O", 0.8326, 0.5345, 0.0403], ["Be", 0.9061, 0.1386, 0.6213], ["O", 0.6589, 0.4388, 0.1719], ["O", 0.5618, 0.4474, 0.9599], ["Be", 0.2735, 0.5818, 0.8993], ["O", 0.1722, 0.2647, 0.3643], ["O", 0.3851, 0.5568, 0.8244], ["O", 0.0455, 0.5581, 0.0799], ["O", 0.1681, 0.5466, 0.6481], ["O", 0.1065, 0.4647, 0.4461], ["Nb", 0.0852, 0.4115, 0.7224], ["O", 0.3158, 0.9887, 0.2572], ["O", 0.1077, 0.9353, 0.6105], ["O", 0.1873, 0.6671, 0.8506], ["Be", 0.1724, 0.5458, 0.1054], ["O", 0.688, 0.2287, 0.114], ["O", 0.0888, 0.1276, 0.1924], ["Be", 0.1796, 0.5491, 0.5155], ["O", 0.9028, 0.7056, 0.4767], ["Nb", 0.8412, 0.9639, 0.2995], ["O", 0.733, 0.9208, 0.7879], ["O", 0.3081, 0.8558, 0.4475], ["Be", 0.581, 0.2149, 0.3672], ["O", 0.645, 0.627, 0.4007], ["O", 0.9544, 0.9008, 0.3861], ["Nb", 0.9976, 0.8153, 0.5761], ["Be", 0.4149, 0.7523, 0.2117], ["O", 0.4674, 0.2877, 0.3353], ["O", 0.2363, 0.3349, 0.7019]]}, "run_times": ["r²SCAN and HSE06 on the channel's crystal in our DFT code (8 atoms): 26 s on 16 vCPUs (Intel Xeon).", "melt, quench and vibrations of the glass with PET-MAD, 6 runs (130 atoms): 1,190 to 4,133 s each on 4 vCPUs (AMD EPYC, Intel Xeon).", "r²SCAN relaxation of the glass in our DFT code, 6 runs (130 atoms): 104 to 1,177 s each on 16 vCPUs (AMD EPYC, Intel Xeon).", "levels of the glass in our DFT code, once with HSE06 and twice with dielectric-dependent PBE0, 6 runs (130 atoms): 264 to 456 s each on 16 vCPUs (AMD EPYC, Intel Xeon).", "melt and quench of the insulator on the channel with PET-MAD, 10 runs (234 atoms): 614 to 2,981 s each on 16 vCPUs (AMD EPYC, Intel Xeon).", "r²SCAN relaxation of the stack in our DFT code, 10 runs (234 atoms): 98 to 318 s each on 16 vCPUs (AMD EPYC, Intel Xeon)."]}